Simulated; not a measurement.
{"material": "P6₃/mmc Ti₃Al(0001) on R-3m SrSn₂As₂(0001)", "family": "joints between two conductors", "design": {"substrate": "SrSn2As2", "film": "Ti3Al", "fit": 1}, "method": "One abrupt interface between two stoichiometric slabs in vacuum, at 0 K, with the film strained to the substrate. Indices are on the axes of each space group's standard setting. Each crystal was relaxed beforehand in r²SCAN+rVV10 in VASP. The learned potential PET-MAD ranked its faces and endings, and with D3 chose the arrangement, and but for magnetic metals and some other magnets set the film's thinning and inner displacements and each slab's far face, which DFT holds as they are. r²SCAN+rVV10 in our DFT code (PAW, 480 eV, dipole correction) relaxed up to 6 Å on each side of the interface, and the same atoms of each slab alone, for up to three pairs of endings. The values are those of the pair with the highest work of separation less the cost of its two cuts, which is the potential's less what the bare slabs gain in DFT.", "check_against_measurements": {"summary": "The works were compared with published values for 30 pairs. The 6 pairs of solid elements, whose values rest on estimated surface energies, were 0.27 J/m² off (root mean square), but the 24 of a metal on a carbide, nitride or boride, mostly measured as liquid drops and then raised by 28% (the median by which the solid metals' calculated surface energies exceed their liquids' measured surface tensions), were 1.3 J/m² too high on average, and their differences hardly beat predicting none (1.15 against 1.26 J/m²). The work functions of 41 faces, nearly all of elements, were 0.31 eV off, and 0.11 eV too low on average. Works between other compounds, and the distance, are unchecked. About a fifth of the library was added after this comparison: most of its magnets, ordered alloys and semimetals, every crystal of over 24 atoms, and those with Pr, Nd or a noble gas.", "properties": {"work of separation": {"bar": "missed, with an error in a change of 1.18 J/m², against a bar of 0.45 and 1.44 for predicting no change", "least_change_taken_as_resolved": "1.45 J/m²"}, "contact potential": {"bar": "missed, with an error in a change of 0.41 eV, against a bar of 0.30 and 0.82 for predicting no change", "least_change_taken_as_resolved": "0.45 eV"}}}, "warnings": ["Nothing tests how far the two crystals would react in time, or whether this interface could be grown. Other faces, endings or oxygen contents can give very different values."], "caution": "Some of these results are doubtful; see the notes after them.", "substrate": {"formula": "SrSn2As2", "space_group": "R-3m", "lattice_lengths_A": [4.23, 4.23, 26.685], "face": "(0001)", "cells_in_the_ending": 1, "outer_planes_before_relaxing": "Sn, As at 1.4 Å", "on_the_relaxed_bare_face": "each element's outermost atom lies at a depth of 0.0 Å for Sn, 1.4 Å for As and 3.4 Å for Sr", "bare_work_function_eV": 3.76}, "film": {"formula": "Ti3Al", "space_group": "P6_3/mmc", "lattice_lengths_A": [5.74, 5.74, 4.624], "face": "(0001)", "cells_in_the_ending": 1, "outer_planes_before_relaxing": "Ti₃Al, Ti₃Al at 2.3 Å", "on_the_relaxed_bare_face": "each element's outermost atom lies at a depth of 0.0 Å for Al and 0.1 Å for Ti", "note": "The lattice lengths are the unstrained crystal's, and the bare levels the strained film's.", "bare_work_function_eV": 4.41}, "fit": "4 cells of Ti₃Al(0001) on 7 of SrSn₂As₂(0001), with [2-1-10] along [41-50], in 108.5 Å² and 150 atoms; the film is strained by −2.5% and −2.5% in the plane and +1.3% along its normal", "values": {"work_of_separation_J_per_m2": 1.59, "shortest_distance_across_A": 2.65, "contact_potential_eV": 0.65}, "standard_errors": {"contact_potential_eV": 0.22}, "definitions": {"work_of_separation_J_per_m2": "The energy to part the interface into two relaxed slabs, with the film still strained.", "shortest_distance_across_A": "The shortest distance between an atom of the substrate and one of the film.", "contact_potential_eV": "The film's work function less the substrate's, on the bare faces that join.", "standard_errors": "Rough allowances for tied endings, a field in a slab, charge in r²SCAN's bands or a semimetal's gap on the k-mesh. They aren't statistical, and leave out the method's own error."}, "search": ["the learned potential PET-MAD, with D3's dispersion, relaxed 32 placings, and has a work of separation of 1.67 J/m² for this one", "SrSn₂As₂ ends, before relaxing and in one cell of its face, in Sn, As at 1.4 Å", "Ti₃Al ends, before relaxing and in one cell of its face, in Ti₃Al, Ti₃Al at 2.3 Å"], "other_endings": [], "bonding": "shortest distance across 2.65 Å (Al–Sn, the film's atom first); contacts within 1.17 times their covalent radii and 0.7 Å of both atoms' shortest: Al–Sn 0.9 per nm² at 2.65 Å, Ti–Sn 12.9 per nm² at 2.72–3.45 Å, Ti–As 2.8 per nm² at 2.82–2.89 Å", "structure": {"cell_A": [[-2.115, 10.989, 0.0], [-8.46, -7.326, 0.0], [0.0, 0.0, 40.96]], "symbols": "Sn As Sr As Sn Sn As Sr As Sn Sn As Sr As Sn Sn As Sr As Sn Sn As Sr As Sn Sn As Sr As Sn Sn As Sr As Sn Sn As Sr As Sn Sn As Sr As Sn Sn As Sr As Sn Sn As Sr As Sn Sn As Sr As Sn Sn As Sr As Sn Sn As Sr As Sn Ti Ti Ti Al Ti Ti Ti Al Ti Ti Ti Al Ti Ti Ti Al Ti Ti Ti Al Ti Ti Ti Al Ti Ti Ti Al Ti Ti Ti Al Ti Ti Ti Al Ti Ti Ti Al Ti Ti Ti Al Ti Ti Ti Al Ti Ti Ti Al Ti Ti Ti Al Ti Ti Ti Al Ti Ti Ti Al Ti Ti Ti Al Ti Ti Ti Al Ti Ti Ti Al Ti Ti Ti Al", "substrate_atoms": 70, "positions_from_the_learned_potential_A": [[-6.35, -1.22, 6.78], [-6.34, -3.66, 8.16], [-4.23, -2.44, 10.09], [-6.34, -1.22, 12.07], [-4.23, -0.0, 13.42], [-4.23, -2.44, 15.66], [-6.34, -1.22, 17.02], [-6.35, -3.69, 18.91], [-4.38, -2.4, 20.98], [-6.53, -1.08, 22.37], [-8.46, 2.44, 6.78], [-8.46, 0.0, 8.16], [-6.35, 1.22, 10.09], [-8.46, 2.44, 12.07], [-6.34, 3.66, 13.42], [-6.34, 1.22, 15.66], [-8.46, 2.44, 17.02], [-8.46, 0.01, 18.94], [-6.28, 1.26, 20.88], [-8.45, 2.42, 22.27], [-4.23, 2.44, 6.78], [-4.23, 0.0, 8.16], [-2.12, 1.22, 10.09], [-4.23, 2.44, 12.07], [-2.11, 3.66, 13.42], [-2.11, 1.22, 15.66], [-4.23, 2.44, 17.02], [-4.28, -0.03, 18.93], [-1.98, 1.3, 22.45], [-4.53, 2.76, 22.44], [-6.35, 6.11, 6.78], [-6.34, 3.67, 8.16], [-4.23, 4.89, 10.09], [-6.34, 6.11, 12.07], [-4.23, 7.33, 13.42], [-4.23, 4.88, 15.66], [-6.34, 6.11, 17.02], [-6.3, 3.67, 18.89], [-4.15, 4.97, 20.87], [-6.37, 6.08, 22.3], [-8.46, -4.88, 6.78], [-8.46, -7.32, 8.16], [-8.46, 4.89, 10.09], [-8.46, -4.88, 12.07], [-6.34, -3.66, 13.42], [-8.46, 4.88, 15.66], [-8.46, -4.88, 17.02], [-10.56, 3.64, 18.92], [-8.41, 4.77, 20.84], [-7.9, -4.66, 22.41], [-2.12, 6.11, 6.78], [-2.12, 3.67, 8.16], [-8.46, -2.44, 10.09], [-2.11, 6.11, 12.07], [-8.46, -0.0, 13.42], [-8.46, -2.44, 15.66], [-2.11, 6.11, 17.02], [-2.11, 3.69, 18.92], [-8.47, -2.47, 20.86], [-2.07, 6.1, 22.27], [-2.12, -1.22, 6.78], [-4.23, 7.33, 8.16], [-2.12, 8.55, 10.09], [-2.11, -1.22, 12.07], [-0.0, -0.0, 13.42], [-2.11, 8.55, 15.66], [-2.11, -1.22, 17.02], [-4.26, 7.37, 18.93], [-2.15, 8.58, 20.93], [-2.22, -1.59, 22.38], [-5.55, 3.43, 34.08], [-3.55, 5.17, 34.08], [-3.04, 2.56, 34.09], [-6.16, 6.16, 34.18], [-4.59, 6.47, 31.82], [-6.67, 4.66, 31.82], [-5.08, -3.62, 31.82], [-4.04, 3.72, 31.77], [-5.6, 3.43, 29.46], [-3.52, 5.22, 29.46], [-3.01, 2.53, 29.46], [-6.16, 6.17, 29.45], [-4.57, 6.44, 27.12], [-6.71, 4.66, 27.12], [-5.08, -3.58, 27.1], [-4.05, 3.72, 27.13], [-5.66, 3.39, 24.92], [-3.53, 5.15, 24.75], [-3.03, 2.5, 24.8], [-6.14, 6.17, 24.94], [-4.49, -2.06, 34.08], [-2.49, -0.33, 34.08], [-4.1, 8.06, 34.09], [-5.1, 0.67, 34.18], [-3.53, 0.97, 31.82], [-5.62, -0.83, 31.82], [-6.14, 1.88, 31.82], [-2.98, -1.77, 31.77], [-4.54, -2.07, 29.46], [-2.46, -0.27, 29.46], [-4.06, 8.02, 29.46], [-5.1, 0.67, 29.45], [-3.52, 0.97, 27.11], [-5.58, -0.87, 27.11], [-6.12, 1.82, 27.13], [-2.97, -1.78, 27.11], [-4.47, -2.06, 24.62], [-2.43, -0.28, 24.81], [-4.0, 7.99, 24.87], [-5.08, 0.64, 24.78], [-9.78, -0.23, 34.08], [-7.78, 1.51, 34.08], [-7.27, -1.1, 34.09], [-1.93, 9.83, 34.18], [-8.82, 2.8, 31.82], [-2.44, 8.32, 31.82], [-0.85, 0.05, 31.82], [-8.27, 0.06, 31.77], [-1.37, 7.09, 29.46], [-7.75, 1.56, 29.46], [-7.24, -1.14, 29.46], [-1.93, 9.83, 29.45], [-8.79, 2.83, 27.08], [-2.42, 8.36, 27.12], [-0.84, 0.04, 27.11], [-8.27, 0.07, 27.17], [-9.78, -0.25, 24.85], [-7.75, 1.55, 24.86], [-7.21, -1.16, 25.0], [-1.93, 9.84, 24.78], [-8.72, -5.73, 34.08], [-6.72, -3.99, 34.08], [-8.33, 4.39, 34.09], [-0.87, 4.33, 34.18], [-7.76, -2.69, 31.82], [-1.39, 2.83, 31.82], [-1.91, 5.54, 31.82], [-7.21, -5.43, 31.77], [-0.31, 1.6, 29.46], [-6.69, -3.94, 29.46], [-8.29, 4.36, 29.46], [-0.87, 4.33, 29.45], [-7.81, -2.71, 27.15], [-1.4, 2.83, 27.11], [-1.93, 5.55, 27.09], [-7.21, -5.43, 27.11], [-0.34, 1.62, 24.81], [-6.7, -3.88, 24.86], [-8.34, 4.41, 24.68], [-0.88, 4.33, 24.78]], "relaxed_positions_A": [[-6.35, -1.22, 6.78], [-6.34, -3.66, 8.16], [-4.23, -2.44, 10.09], [-6.34, -1.22, 12.07], [-4.23, 0.0, 13.42], [-4.23, -2.44, 15.66], [-6.34, -1.22, 17.02], [-6.37, -3.7, 18.95], [-4.38, -2.41, 20.91], [-6.44, -1.09, 22.41], [-8.46, 2.44, 6.78], [-8.46, 0.0, 8.16], [-6.35, 1.22, 10.09], [-8.46, 2.44, 12.07], [-6.34, 3.66, 13.42], [-6.34, 1.22, 15.66], [-8.46, 2.44, 17.02], [-8.46, 0.02, 19.03], [-6.24, 1.26, 20.92], [-8.47, 2.44, 22.31], [-4.23, 2.44, 6.78], [-4.23, 0.0, 8.16], [-2.12, 1.22, 10.09], [-4.23, 2.44, 12.07], [-2.11, 3.66, 13.42], [-2.11, 1.22, 15.66], [-4.23, 2.44, 17.02], [-4.26, -0.02, 18.97], [-1.98, 1.32, 22.48], [-4.58, 2.82, 22.47], [-6.35, 6.11, 6.78], [-6.34, 3.67, 8.16], [-4.23, 4.89, 10.09], [-6.34, 6.11, 12.07], [-4.23, 7.33, 13.42], [-4.23, 4.88, 15.66], [-6.34, 6.11, 17.02], [-6.29, 3.66, 18.93], [-4.19, 4.98, 20.86], [-6.45, 6.08, 22.34], [-8.46, -4.88, 6.78], [-8.46, -7.32, 8.16], [-8.46, 4.89, 10.09], [-8.46, -4.88, 12.07], [-6.34, -3.66, 13.42], [-8.46, 4.88, 15.66], [-8.46, -4.88, 17.02], [-10.58, 3.63, 18.96], [-8.45, 4.75, 20.78], [-7.89, -4.71, 22.42], [-2.12, 6.11, 6.78], [-2.12, 3.67, 8.16], [-8.46, -2.44, 10.09], [-2.11, 6.11, 12.07], [-8.46, 0.0, 13.42], [-8.46, -2.44, 15.66], [-2.11, 6.11, 17.02], [-2.12, 3.69, 18.99], [-8.46, -2.47, 20.91], [-2.12, 6.06, 22.3], [-2.12, -1.22, 6.78], [-4.23, 7.33, 8.16], [-2.12, 8.55, 10.09], [-2.11, -1.22, 12.07], [0.0, 0.0, 13.42], [-2.11, 8.55, 15.66], [-2.11, -1.22, 17.02], [-4.27, 7.38, 18.97], [-2.19, 8.58, 20.96], [-2.28, -1.55, 22.39], [-5.53, 3.43, 34.12], [-3.52, 5.17, 34.12], [-3.02, 2.56, 34.12], [-6.14, 6.16, 34.22], [-4.56, 6.47, 31.86], [-6.65, 4.66, 31.86], [-5.06, -3.62, 31.86], [-4.02, 3.72, 31.81], [-5.57, 3.43, 29.49], [-3.5, 5.22, 29.49], [-2.98, 2.53, 29.49], [-6.13, 6.16, 29.49], [-4.54, 6.45, 27.14], [-6.69, 4.67, 27.14], [-5.07, -3.59, 27.12], [-4.02, 3.72, 27.16], [-5.65, 3.39, 24.96], [-3.5, 5.17, 24.82], [-3.01, 2.52, 24.82], [-6.09, 6.18, 24.96], [-4.47, -2.06, 34.12], [-2.47, -0.33, 34.12], [-4.08, 8.06, 34.12], [-5.08, 0.67, 34.22], [-3.51, 0.97, 31.86], [-5.6, -0.83, 31.86], [-6.11, 1.88, 31.86], [-2.96, -1.77, 31.81], [-4.52, -2.07, 29.49], [-2.44, -0.27, 29.49], [-4.04, 8.02, 29.49], [-5.08, 0.67, 29.49], [-3.51, 0.98, 27.13], [-5.56, -0.85, 27.13], [-6.12, 1.82, 27.15], [-2.95, -1.78, 27.14], [-4.46, -2.05, 24.74], [-2.42, -0.28, 24.85], [-3.97, 7.99, 24.9], [-5.07, 0.65, 24.8], [-9.76, -0.23, 34.12], [-7.75, 1.51, 34.12], [-7.25, -1.1, 34.12], [-1.91, 9.82, 34.22], [-8.79, 2.8, 31.86], [-2.42, 8.32, 31.86], [-0.83, 0.05, 31.86], [-8.25, 0.06, 31.81], [-1.34, 7.09, 29.49], [-7.73, 1.56, 29.49], [-7.21, -1.14, 29.49], [-1.9, 9.83, 29.49], [-8.78, 2.83, 27.1], [-2.4, 8.34, 27.13], [-0.82, 0.04, 27.14], [-8.25, 0.06, 27.21], [-9.76, -0.25, 24.88], [-7.74, 1.52, 24.88], [-7.21, -1.14, 25.02], [-1.91, 9.84, 24.8], [-8.7, -5.73, 34.12], [-6.7, -3.99, 34.12], [-8.31, 4.39, 34.12], [-0.85, 4.33, 34.22], [-7.74, -2.69, 31.86], [-1.37, 2.83, 31.86], [-1.88, 5.54, 31.86], [-7.19, -5.43, 31.81], [-0.29, 1.6, 29.49], [-6.67, -3.94, 29.49], [-8.27, 4.36, 29.49], [-0.85, 4.33, 29.49], [-7.77, -2.72, 27.16], [-1.38, 2.83, 27.13], [-1.89, 5.54, 27.12], [-7.2, -5.44, 27.13], [-0.33, 1.61, 24.84], [-6.68, -3.88, 24.87], [-8.3, 4.4, 24.75], [-0.85, 4.33, 24.78]], "largest_force_eV_per_A": 0.028}, "notes_on_the_results": {"warnings": ["SrSn₂As₂ has few states at its Fermi level, which its faces, strain or doping can therefore move, and it's calculated without spin–orbit coupling. On this k-mesh its slab shows a gap of 0.43 eV, within which that level is unsure, and the standard errors allow half of it.", "The joined cell has rearranged, moving an atom of As in SrSn₂As₂ by 1.5 Å, and another search could end elsewhere.", "The crystals have begun to react or mix, and the values include that. These atoms have lost at least half of their shortest bonds to their own crystal, and are bonded to the other: 1 As of SrSn₂As₂ (from Sr to Ti)."]}, "run_times": ["structure search with the learned potential PET-MAD and D3 (150 atoms): 241 s on 16 vCPUs (AMD EPYC).", "r²SCAN+rVV10 relaxation of a slab in our DFT code, 3 runs (70 to 150 atoms): 97 to 481 s each on 16 vCPUs (Intel Xeon).", "r²SCAN+rVV10 single point of a slab in our DFT code (150 atoms): 288 s on 60 vCPUs (AMD EPYC).", "r²SCAN+rVV10 single point of a slab in our DFT code, 2 runs (70 to 80 atoms): 143 to 215 s each on 16 vCPUs (Intel Xeon)."]}